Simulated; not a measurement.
{"formula": "Sr2Rh3PtGe4", "space_group": "P-4m2", "property": "Bader charges", "method": {"name": "r²SCAN, with Bader's analysis of the density", "program": "our DFT code", "known_error": "In our tests on over 100 crystals, our DFT code's and VASP's mean charges of an element differed by 0.01 e in the median, and by about 0.3 e at most, in perchlorates, where our DFT code's match a calculation with all the electrons."}, "notes": ["Sites are numbered by element in the order of the structure's list, and are given only where an element's atoms differ by 0.05 e or more.", "A Bader charge is not an oxidation state: in a salt it's usually smaller, and in an alloy it also counts how the atoms share the space.", "Our own script averages the atoms' charges, and gives any maximum of the density on a bond between two like atoms of a non-metal or metalloid to those atoms.", "Electrons between the atoms, as in an electride, count as an atom's unless the density has a maximum there.", "The values leave out spin–orbit coupling."], "values": {"mean_charges_e": {"Sr": 1.4, "Rh": -0.76, "Pt": -0.93, "Ge": 0.11}, "charges_of_unlike_sites_e": {"Rh1": -0.48, "Rh2": -0.9}, "mean_basin_volumes_Å3": {"Sr": 17.3, "Rh": 20.9, "Pt": 22.9, "Ge": 17.2}}, "structure": {"cell": {"a": 4.278, "c": 10.323}, "sites": [["Sr", "2g", 0, 0.5, 0.2543], ["Rh", "1a", 0, 0, 0], ["Rh", "2g", 0, 0.5, 0.6244], ["Pt", "1b", 0.5, 0.5, 0], ["Ge", "1c", 0.5, 0.5, 0.5], ["Ge", "1d", 0, 0, 0.5], ["Ge", "2g", 0, 0.5, 0.8692]], "relaxed_in": "r²SCAN", "starting_structure": "a calculated one from the Alexandria database"}, "ground_state": {"method": "r²SCAN", "program": "our DFT code", "energy_above_hull_meV_per_atom": 98, "magnetic_order": "none"}, "run_times": {"this_property": ["Our DFT code, r²SCAN single point with Bader charges (10 atoms, 512 k-points): 66 s on 4 vCPUs (Intel Xeon)."]}}